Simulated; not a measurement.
{"formula": "RbCaIrH6", "space_group": "F-43m", "property": "band gap", "method": {"name": "HSE06, without phonons or spin–orbit coupling, but for the values that name the coupling", "program": "dft", "known_error": "In our tests on nine compounds of Pd, Pt or Ir without moments, none an oxide, fluoride or chloride, HSE06 missed the measured gap by 0.3 eV on average, either way."}, "notes": ["If this gap lies between the filled and the empty d levels of Ir, excitations within that shell can absorb light far below it.", "The change that spin–orbit coupling makes to the gap is from HSE06 made self-consistent with it."], "caution": "The crystal's structure or ground state is in some doubt; see the notes after the results.", "values": {"band_gap_eV": 4.42, "gap_type": "indirect", "valence_top_at": "W", "conduction_bottom_at": "X", "least_direct_gap_eV": 4.46, "least_direct_gap_at": "X", "band_gap_with_spin_orbit_eV": 4.11, "least_direct_gap_with_spin_orbit_eV": 4.19}, "structure": {"cell": {"a": 7.733}, "sites": [["Rb", "4a", 0, 0, 0], ["Ca", "4b", 0.5, 0.5, 0.5], ["Ir", "4c", 0.25, 0.25, 0.25], ["H", "24g", 0.0334, 0.25, 0.25]], "relaxed_in": "r²SCAN", "starting_structure": "a calculated one, made by putting other elements into a structure from the Materials Project or the Crystallography Open Database and relaxing it with the learned potential PET-OMat"}, "ground_state": {"method": "r²SCAN", "program": "dft", "energy_above_hull_meV_per_atom": 70, "band_gap_eV": 3.45, "band_gap_with_spin_orbit_eV": 3.15, "magnetic_order": "none"}, "notes_on_the_results": {"notes": ["The remaining notes are on the crystal's structure and ground state.", "The crystal lies 70 meV per atom above another structure of this formula, one from our own calculations in space group P2_1/m."]}, "run_times": {"this_property": ["HSE06 single point (9 atoms, 4×4×4 k-mesh): 7 s on 16 vCPUs (Intel Xeon).", "HSE06 single point with band energies (9 atoms, 3×3×3 k-mesh, bands at 2 k-points): 5 s on 16 vCPUs (Intel Xeon).", "HSE06+SOC single point with band energies (9 atoms, 3×3×3 k-mesh, bands at 2 k-points): 46 s on 16 vCPUs (Intel Xeon).", "Together these used 15 vCPU-minutes."]}}